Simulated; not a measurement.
{"formula": "Ba5Nb5O14", "space_group": "P2/m", "property": "magnetic moments under pressure", "method": {"name": "r²SCAN, from cells of slightly less and more volume with the shape and atoms relaxed, at 0 K", "program": "dft", "known_error": "In our tests of r²SCAN on three strongly magnetic metals, the net moment's fall with pressure was within 12% of the measured one in two of them, but three times too small in YFe₂, and in 29 crystals whose d ln m/d ln V was 1 or more, another meta-GGA found no magnetic order in half, and typically differed by a factor of two in the rest."}, "notes": ["The remaining notes are on the crystal's structure and ground state.", "Without a U, r²SCAN can turn an insulating oxide or halide with moments into a metal.", "r²SCAN can give a metal moments that are too large, or that the real one lacks, and can choose the wrong order."], "caution": "The crystal's structure or ground state is in some doubt; see the notes after the results.", "values": {"log_moment_slope_with_log_volume": null, "hydrostatic_bulk_modulus_GPa": 155}, "structure": {"cell": {"a": 9.163, "b": 4.093, "c": 9.176, "beta": 90.1}, "sites": [["Ba", "1a", 0, 0, 0], ["Ba", "2m", 0.2003, 0, 0.6001], ["Ba", "2m", 0.3993, 0, 0.2006], ["Nb", "1h", 0.5, 0.5, 0.5], ["Nb", "2n", 0.0994, 0.5, 0.3003], ["Nb", "2n", 0.3012, 0.5, 0.9], ["O", "1e", 0.5, 0.5, 0], ["O", "1g", 0.5, 0, 0.5], ["O", "2m", 0.0975, 0, 0.3041], ["O", "2m", 0.3005, 0, 0.8998], ["O", "2n", 0.1006, 0.5, 0.796], ["O", "2n", 0.1992, 0.5, 0.0975], ["O", "2n", 0.2969, 0.5, 0.4028], ["O", "2n", 0.4053, 0.5, 0.7018]], "relaxed_in": "r²SCAN", "starting_structure": "a calculated one from the Alexandria database"}, "ground_state": {"method": "r²SCAN", "program": "dft", "energy_above_hull_meV_per_atom": 69, "magnetic_order": "ferromagnetic", "kind_of_order_is_decided_in_this_method": false}, "notes_on_the_results": {"notes": ["With 2% less and more volume (steps of 0.02 in ln V), and the shape and atoms relaxed, in the same magnetic order, the pressure changes by +3.23 and −2.96 GPa, which is a bulk modulus of 155 GPa. Each 1% of volume changes a by 0.30%, b by 0.27% and c by 0.44%, and the angles too.", "The moments are too weak for a slope, at 0.021 μB per atom. From the squeezed cell to the stretched one, the integral of the spin density's size is 0.014, 0.021 and 0.026 μB per atom.", "The remaining notes are on the crystal's structure and ground state.", "The magnetic order is undecided, since the lowest states are too close to rank with confidence."]}, "run_times": {"this_property": ["r²SCAN relaxation in a fixed cell, 7 runs (24 atoms, 252 k-points, spin-polarised): from 96 s to 2.8 min (both of those: 5 steps) on 16 vCPUs, summing to 16 min."]}}